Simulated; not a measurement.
{"formula": "La2Au3Zn4Sn", "space_group": "P-4m2", "property": "plasma frequency and Fermi velocity", "method": {"name": "r²SCAN", "program": "The DFT code and BoltzTraP2 26.3.1", "known_error": "In our tests on 28 metals, its plasma frequencies missed the measured ones by 13% in the median and were mostly too high, most of all in the magnets Fe and FeSn, at 1.7 and 2.6 times the measured."}, "notes": ["BoltzTraP2 interpolated the bands from 654 irreducible k-points. The sums over the Fermi surface are at 300 K, without spin–orbit coupling. The plasma frequency is Drude's, unscreened. All electrons are taken to have one mean free path λ, which isn't calculated. Correlations that make electrons heavier are left out."], "values": {"plasma_frequency_eV": 4.37, "rms_fermi_velocity_1e5_m_per_s": 4.98, "resistivity_times_mean_free_path_1e-16_ohm_m2": 13.7, "lowest_plasma_frequency_eV": 2.73, "highest_plasma_frequency_eV": 5.0, "resistivity_times_mean_free_path_along_best_axis_1e-16_ohm_m2": 10.3, "resistivity_times_mean_free_path_along_worst_axis_1e-16_ohm_m2": 38.1}, "structure": {"cell": {"a": 4.397, "c": 10.928}, "sites": [["La", "2g", 0, 0.5, 0.2572], ["Au", "1a", 0, 0, 0], ["Au", "2g", 0, 0.5, 0.628], ["Zn", "1c", 0.5, 0.5, 0.5], ["Zn", "1d", 0, 0, 0.5], ["Zn", "2g", 0, 0.5, 0.8586], ["Sn", "1b", 0.5, 0.5, 0]], "relaxed_in": "r²SCAN", "starting_structure": "a calculated one from the Alexandria database"}, "ground_state": {"method": "r²SCAN", "program": "dft", "energy_above_hull_meV_per_atom": 38, "magnetic_order": "none"}, "notes_on_the_results": {"notes": ["The plasma frequency is 5.00 eV in the ab plane and 2.73 along c, with a root mean square of 4.37. On their own k-mesh, these sums have 0.62 states per eV and atom at the Fermi level.", "The resistivity times λ is 10.3 × 10⁻¹⁶ Ω m² in the ab plane and 38.1 along c, with a harmonic mean of 13.7."]}, "run_times": {"this_property": ["r²SCAN single point with band energies (10 atoms, 200 k-points, bands at 50 k-points): 30 s on 4 vCPUs (AMD EPYC).", "r²SCAN single point with band energies, 6 runs (10 atoms, 200 k-points): from 13 s (bands at 105 k-points) to 41 s (bands at 320 k-points) on 16 vCPUs (AMD EPYC), summing to 3.1 min.", "BoltzTraP2, band interpolation and Boltzmann transport, 4 runs (10 atoms, 7 bands): from 5 s (50 irreducible k-points) to 11 s (654 irreducible k-points) on 4 vCPUs (AMD EPYC), summing to 29 s.", "Together these used 53 vCPU-minutes."]}}